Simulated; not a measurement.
{"film": "amorphous Ga–Zn oxide (Ga:Zn = 5:1)", "defect": "one Cl in place of an O", "series": "Cl atoms in place of O in amorphous Ga–Zn oxide (Ga:Zn = 5:1), from site to site", "method": "Plane-wave PAW DFT in our DFT code, at the one k-point (¼, ¼, ¼) and at the film's own fixed lattice. r²SCAN found the structures, with the middle of a smooth cutoff at 330 eV in the searches and then at 540 eV. HSE06, DD-PBE0 and HISS are single points at those structures, at 510 eV. DD-PBE0 has 1/ε∞ = 0.309 of exact exchange, by the film's calculated ε∞, and HISS is a double range-separated hybrid. An even number of electrons was relaxed without spin, and then tested for a lower magnetic state in r²SCAN, but not in the hybrids. \"HSE06, relaxed\" is no single point, but has each structure converged again in HSE06. At each charge DFT relaxed starting structures about the site. Where a first round of those gave a form of the wanted sort, with an even number of electrons, a learned potential proposed more. The lowest form of that sort was taken, which needn't be the lowest in the cell. Where hops were searched, it then settled, step by step, into any lower minimum that it reaches with its charge kept, either over less than 0.2 eV or, if that minimum is no hop away, by a way no higher than its lowest hop. The film wasn't annealed about it. At +1 it's the ion Cl⁻ at the chosen O's site, or within 2.5 Å of it. At −1, r²SCAN searched for a form that traps two further electrons on metals, of which one lies within 4.2 Å of that site or of the ion. Where there is none, or the level (+1/−1) lies over the conduction edge, it's a shallow donor as far as this search shows, and any such trap is at most metastable. Its starts had the ion at or beside its site, so that form and level are for an ion that has had no time to diffuse away. Parting into a neutral vacancy and a distant ion is often lower, and is estimated apart, where both were calculated. That adds the vacancy's formation energy to that of the added ion that is its cell's lowest in r²SCAN, with no interaction or barrier. Charge 0 wasn't searched, since all three traps of one electron that we tested gave it to the band in a larger cell. A formation energy has the Fermi level at the same method's conduction edge, counts Cl from ½Cl₂ and O from ½O₂ at rest, and has Kumagai and Oba's correction for a charge's images. A level (q/q′) is the Fermi level at which those charges' lowest forms tie. Unless they say otherwise, levels are counted from the same method's conduction edge in the perfect cell, with its atoms at rest, so a positive one is in the band. The valence edge is that cell's highest filled level, and a level under it means that the holes would rather be in the band. Two charges' forms may lie at different places, and what is calculated from both then includes the energy of that move. The edges are from a 2×2×2 mesh through Γ. Electrons that spread over more than a quarter of the atoms are the band's, and give no value. Atoms' charges and spins, lengths and harmonic wavenumbers are r²SCAN's, the last with all but the defect's own atoms held. A free energy adds the ideal gases, those atoms' modes and an O₂'s spin states, less the chosen O's three modes for each O of the film that those atoms include or replace, and no other change in the film's vibrations or edges. To see whether the glass itself had relaxed, each of r²SCAN's forms was undone and relaxed, which can miss a gain. A form one hop away wasn't, and may include one. It's the end of a hop that was recorded, and others may end lower. In, Ga and Zn count as bonded to O, F or N within 2.65, 2.35 and 2.5 Å, and to Cl within 0.35 more. Two anions are bonded within 2.1 Å, or 2.3 with Cl. A metal's count of O leaves out an added O₂. Its bond to O is broken or made if it passes that length by 0.15 Å on both sides. Coordinates are in Å from the middle of the defect's anions, or from the O that has most of a lone hole, as are a form's distances to the chosen site and to other forms. The film's change leaves out any atom that is added or taken out, with its bonds.", "film's_making": "The film is modelled by 8 cubic, periodic and stoichiometric cells of 174 atoms, with no surface and no hydrogen of their own. A learned potential cooled each from a melt, at 10 K/ps from 1,900 to 700 K, at no pressure. r²SCAN relaxed the cells to zero pressure, though a cube keeps a shear stress of about 1 GPa, and aged them: it put a vacancy (neutral, and +2) or a proton at each O, or a hydride beside each metal atom, relaxed, undid that and relaxed again, and kept any form that was over 0.04 eV lower with no O–O or metal–metal bond. A wider search can still find lower ones. A sputtered or ALD film isn't made so, and its structure may differ.", "known_errors": "At 30 sites of ten such defects in three compositions, r²SCAN's search was repeated with up to twice the starts and other random shakes. Of their 55 forms, 51 kept their energy within 0.05 eV. The other four differed by 0.3 to 0.5 eV (20 to 35% of r²SCAN's mean gap), two each way, so a search can miss a lower form. The two that fell were among the five traps beside F or Cl, so the level (+1/−1) may well be too high, there by 0.15 eV. In cells four times as large, relaxed again in r²SCAN at the lower cutoff and with no new search, 55 formation energies moved by 0.13 eV, and 39 levels by 0.12 (root mean squares; both about 9% of that gap). Those of charged added O, of two holes and of two trapped electrons moved by up to 0.5. At the same structures, 16 r²SCAN levels differed in VASP by 0.04 eV, and 47 formation energies by 0.08 (root mean squares; 3 and 6% of that gap). At 15 sites this defect's formation energy at +1 was higher there, by 0.13 eV (9%) on average, for a reason that we haven't traced. From each method's conduction edge, 27 two-electron levels of added O, and of N, F or Cl in an O's place, lay on average 0.60 eV higher in r²SCAN than in the RPA with G₀W₀'s edge, and 0.42 higher in HSE06 (20 and 14% of G₀W₀'s gap). DD-PBE0's and HISS's differed from the RPA's by 2 and 4% of it (root mean squares).", "lab_check": "No energy or level of this defect in an amorphous film was compared with a measurement, so those and their trends with composition are unchecked. In crystals, the enthalpies of making ZnCl₂, GaCl₃ and InCl₃ from their metals' oxides and Cl₂, with O₂ given off, were compared with measured ones, at 298 K and with r²SCAN's harmonic modes. HSE06's were 0.06 eV off for each Cl (a root mean square; 25% of these small enthalpies), within our bar of 0.2 eV, r²SCAN's 28%, DD-PBE0's 24% and HISS's 9%. HSE06's changes between metals were off by 12% of the measured changes, within our bar of 50%. None has dispersion, which would lower these open crystals, so errors may cancel there. HSE06's gap of amorphous InGaZnO₄ is 21% under measured ones, and DD-PBE0's and HISS's are 8 to 9% over.", "cell": {"atoms": "Ga60 Zn12 O102", "side_Å": 12.83, "film's_density_g/cm³": 5.2}, "site": "cell 5, site 133 (Ga2Zn), an O that was chosen at random, apart from its cell's others", "that_O_in_the_perfect_film": {"its_metals_(and_how_many_O_each_has)": "Ga at 1.81 Å (4 O), Ga at 1.92 Å (5 O), Zn at 2.02 Å (4 O)", "Bader_charge_e": -1.32, "electron's_potential_energy_over_the_mean_at_O_eV": 0.44, "atoms_within_3.5_Å_of_it_xyz": "O 0.00 0.00 0.00; Ga -0.68 1.62 0.44; Ga 0.75 -1.02 -1.44; Zn -0.74 -1.72 0.76; O -0.79 -0.60 -2.48; O 1.55 1.46 1.63; O 0.69 -2.57 -0.38; O 2.56 -0.39 -0.88; Ga 2.58 0.15 0.90; O -1.53 1.30 2.09; O -2.04 1.86 -0.95; Ga -1.60 1.01 -2.57; O 0.14 3.31 0.34; O -0.52 -2.00 2.62; O -2.55 -2.18 0.19; O 2.38 -1.32 1.98"}, "cell's_gap_eV": {"r²SCAN": 2.24, "HSE06": 3.39, "DD-PBE0": 4.71, "HISS": 4.43, "HSE06, relaxed": 3.41}, "calculated_static_permittivity_in_the_correction": 11.0, "charges": [{"charge": "+1", "starting_structures": "26", "it_is": "a chloride ion", "its_anions": [{"atom": "Cl", "its_metals_(and_how_many_O_each_has)": "Ga at 2.31 Å (4 O), Ga at 2.43 Å (4 O), Zn at 2.48 Å (4 O)", "Bader_charge_e": -0.65}], "from_the_chosen_site_Å": 0.34, "film's_change": {"furthest_move": "Ga by 0.77 Å", "move_over_0.5_Å": "1 Ga and 1 Zn", "bonds_broken": "3 Ga–O and 1 Zn–O", "bonds_made": "2 Ga–O and 1 Zn–O"}, "atoms_within_3.5_Å_xyz": "Cl 0.00 0.00 0.00; Ga -1.02 2.06 0.30; Ga 1.08 -1.24 -1.79; Zn -0.60 -2.33 0.56; O -1.35 1.31 2.03; O 1.94 1.38 1.45; O -0.41 -0.63 -2.75; O 0.70 -2.74 -0.81; O -1.83 1.91 -1.41; Ga 2.93 0.05 0.70; O 2.76 -0.52 -1.08; O -0.27 -2.16 2.39; Ga -1.27 0.97 -2.89; O 0.30 3.35 0.23; O -2.42 -2.34 -0.06", "its_own_atoms'_wavenumbers_cm⁻¹": [317, 207, 179], "formation_energy_eV": {"r²SCAN": 2.44, "HSE06": 2.75, "DD-PBE0": 3.2, "HISS": 3.06, "HSE06, relaxed": 2.78}, "of_which_the_images'_correction_in_r²SCAN_eV": 0.08, "to_add_for_a_free_energy_eV": {"against": "1 bar of Cl₂ and 0.2 bar of O₂", "100 °C": -0.04}}, {"charge": "−1", "starting_structures": "57, of which 16 shared their charge with a band, or had no bond to hold it", "it_is": "a chloride ion, with two electrons trapped near it", "its_anions": [{"atom": "Cl", "its_metals_(and_how_many_O_each_has)": "Ga at 2.38 Å (4 O), Ga at 2.62 Å (4 O), Ga at 2.68 Å (3 O)", "Bader_charge_e": -0.7}], "trapped_electrons": {"of_the_highest_filled_level": "Ga with 3 O has 26% (and gains 0.78 e), Zn with 3 O has 18% (and gains 0.36 e)", "closest_of_those_metals": "Ga–Zn at 2.61 Å, against 3.35 in the perfect film"}, "from_the_chosen_site_Å": 2.82, "film's_change": {"furthest_move": "Ga by 0.72 Å", "move_over_0.5_Å": "1 Ga", "bonds_broken": "1 Ga–O and 1 Zn–O", "bonds_made": "1 Ga–O"}, "atoms_within_3.5_Å_xyz": "Cl 0.00 0.00 0.00; Ga 0.28 -0.13 -2.36; Ga -2.29 -0.97 -0.82; Ga -1.37 -0.75 2.18; O -1.57 -0.02 -2.27; O 2.46 0.74 1.01; O -0.66 1.19 2.44; Ga 1.22 0.90 2.46; O 1.93 0.78 -2.16; O -2.87 -0.26 0.83; O -1.44 -2.60 -0.66; O 1.16 -1.80 -2.27; Ga 2.52 1.74 -0.61; Ga 0.10 -3.18 0.25; O 1.81 -2.49 0.88", "its_own_atoms'_wavenumbers_cm⁻¹": [289, 234, 105], "trapped_electrons'_Kohn–Sham_level_from_the_conduction_edge_eV": {"r²SCAN": -0.87, "HSE06": -1.54, "DD-PBE0": -2.65, "HISS": -2.1, "HSE06, relaxed": -1.55}, "formation_energy_eV": {"r²SCAN": 3.29, "HSE06": 3.16, "DD-PBE0": 2.69, "HISS": 3.06, "HSE06, relaxed": 3.13}, "of_which_the_images'_correction_in_r²SCAN_eV": 0.15, "to_add_for_a_free_energy_eV": {"against": "1 bar of Cl₂ and 0.2 bar of O₂"}}], "between_the_charges'_forms_in_r²SCAN_Å": {"+1 and −1": 3.0}, "levels_from_the_conduction_edge_eV": {"(+1/−1)": {"r²SCAN": 0.42, "HSE06": 0.21, "DD-PBE0": -0.26, "HISS": 0.0, "HSE06, relaxed": 0.18}}, "stablest_of_these_charges_at_the_conduction_edge,_before_any_hop": {"r²SCAN": "+1", "HSE06": "+1", "DD-PBE0": "−1", "HISS": "−1", "HSE06, relaxed": "+1"}, "those_methods_agree_on_it": false, "formation_energy_of_this_site's_bare_vacancy,_before_any_settling_elsewhere,_by_charge_eV": {"+2": {"r²SCAN": 4.45, "HSE06": 4.75, "DD-PBE0": 5.87, "HISS": 5.7, "HSE06, relaxed": 4.82}, "0": {"r²SCAN": 3.66, "HSE06": 3.37, "DD-PBE0": 3.38, "HISS": 3.48, "HSE06, relaxed": 3.38}}, "energy_of_filling_it_from_½Cl₂,_with_electrons_at_the_conduction_edge_eV": {"from charge 0 to +1": {"r²SCAN": -1.22, "HSE06": -0.63, "DD-PBE0": -0.18, "HISS": -0.42, "HSE06, relaxed": -0.6}, "from charge +2 to +1": {"r²SCAN": -2.01, "HSE06": -2.0, "DD-PBE0": -2.67, "HISS": -2.64, "HSE06, relaxed": -2.04}}, "if_it_parts_into_that_vacancy_and_a_distant_ion": {"added_ions_compared_in_this_cell": 1, "formation_energy_of_the_lowest_at_−1_eV": {"r²SCAN": -1.03, "HSE06": -0.94, "DD-PBE0": -1.58, "HISS": -1.49, "HSE06, relaxed": -0.97}, "its_sum_with_the_neutral_vacancy's_eV": {"r²SCAN": 2.64, "HSE06": 2.43, "DD-PBE0": 1.8, "HISS": 1.99, "HSE06, relaxed": 2.41}, "that_sum_over_the_searched_form_at_−1_eV": {"r²SCAN": -0.65, "HSE06": -0.73, "DD-PBE0": -0.89, "HISS": -1.07, "HSE06, relaxed": -0.72}, "level_(+1/−1)_with_that_sum,_from_the_conduction_edge_eV": {"r²SCAN": 0.1, "HSE06": -0.16, "DD-PBE0": -0.7, "HISS": -0.53, "HSE06, relaxed": -0.18}}, "notes": ["At charge −1 the ion lies 2.8 Å from its site, so that form may be better seen as an added ion near a neutral vacancy.", "At charge −1, the film doesn't go back once the defect is undone, but in r²SCAN stays 0.06 eV over where it began.", "In r²SCAN, HSE06 and relaxed HSE06 it's a shallow donor here, unless the ion can leave its site behind, and this form at −1 is at most metastable."], "note_on_the_runs": "A run of rough relaxations has up to four, with the time of all and the steps of the longest.", "run_times": ["rough r²SCAN relaxations of a search, in our DFT code, 34 runs (174 atoms): 84 to 2,255 s each on 4 vCPUs (AMD EPYC, Intel Xeon).", "relaxations with a learned potential, and not DFT (174 atoms): 6 s on one shared H100.", "r²SCAN relaxation and single point, in our DFT code, 5 runs (174 atoms): 148 to 549 s each on 8 vCPUs (AMD EPYC, Intel Xeon).", "single points in HSE06, DD-PBE0, HISS, with the search for lower states, in our DFT code, 3 runs (174 atoms): 38 to 39 s each on one H100.", "HSE06 relaxation and single point, in our DFT code, 3 runs (174 atoms): 22 to 27 s each on one H100.", "r²SCAN force constants by finite differences, in our DFT code, 3 runs (174 atoms): 346 to 632 s each on 8 vCPUs (AMD EPYC 9755, Intel Xeon).", "the molecule Cl₂ in each method, with its modes, in our DFT code (2 atoms): 144 s on 8 vCPUs (AMD EPYC).", "the molecule O₂ in each method, in our DFT code (2 atoms): 44 s on one H200.", "single points in r²SCAN, HSE06, DD-PBE0, HISS, with the search for lower states, in our DFT code (174 atoms): 126 s on one H100.", "single points in HSE06, with the search for lower states, in our DFT code (174 atoms): 47 s on one H100."]}